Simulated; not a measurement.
{"formula": "Fe4O5", "space_group": "Cmc2_1", "property": "relaxed structure and ground state", "method": {"name": "RPBE", "program": "dft", "in_general": "The crystal is relaxed with density functional theory in a plane-wave PAW code, using RPBE, a GGA functional, with spin. DFT starts from a learned potential's guess (PET-MAD or PET-OMat) where that lies near the starting structure, and from the starting structure too where the guess goes far. A few collinear magnetic orders are tried wherever a moment survives, and the relaxation keeps the starting symmetry unless such an order lowers it. All this is at 0 K, for perfectly ordered crystals, without zero-point energy, spin–orbit coupling, a Hubbard U or long-range dispersion forces.", "caveats": ["The ground state's runs didn't search the filling of the open d or f shell, so a state of lower energy, perhaps with a gap, may have been missed."]}, "values": {"volume_Å3_per_atom": 10.25, "density_g_per_cm3": 5.46, "formation_energy_eV_per_atom": -0.989, "band_gap_eV": 0.0, "magnetic_order": "antiferromagnetic", "net_spin_moment_μB_per_formula_unit": 0.0, "largest_atomic_spin_moment_μB": 3.48}, "structure": {"cell": {"a": 2.86, "b": 10.028, "c": 12.865}, "sites": [["Fe", "4a", 0, 0.0069, 0], ["Fe", "4a", 0, 0.2383, 0.1277], ["Fe", "4a", 0, 0.2529, 0.8704], ["Fe", "4a", 0, 0.4913, 0.251], ["O", "4a", 0, 0.1256, 0.3019], ["O", "4a", 0, 0.1529, 0.7129], ["O", "4a", 0, 0.3478, 0.0015], ["O", "4a", 0, 0.3972, 0.3995], ["O", "4a", 0, 0.4158, 0.6134]], "relaxed_in": "RPBE", "starting_structure": "a measured one from the Crystallography Open Database", "before_relaxation": {"space_group": "Cmcm", "cell": {"a": 2.896, "b": 9.822, "c": 12.581}, "sites": [["Fe", "4a", 0, 0, 0], ["Fe", "4c", 0, 0.4925, 0.25], ["Fe", "8f", 0, 0.2657, 0.616], ["O", "4c", 0, 0.8236, 0.25], ["O", "8f", 0, 0.0894, 0.1423], ["O", "8f", 0, 0.354, 0.0374]]}}, "measured": ["Measured at an unlisted temperature, in space group Cmcm: a = 2.896 Å, b = 9.822 Å and c = 12.581 Å (Guignard and Crichton, Mineralogical Magazine 78, 361, 2014; COD 9017651). The relaxed volume is 3.1% larger. The relaxed crystal is less symmetric than the measured one: its cell's shape differs by strains of up to 2.3%, and its atoms are displaced by up to 0.25 Å."], "notes_on_the_results": {"notes": ["Relaxed Fe₄O₅: space group Cmc2_1, 18 atoms in the primitive cell, 10.25 Å³ per atom, 5.46 g/cm³", "The crystal began in space group Cmcm with 18 atoms in the primitive cell, and lost some of that symmetry.", "Neighbours: Fe1 has 7 O (6 at 2.14 to 2.18 and 1 at 2.87 Å) and 3 Fe (1 at 2.84 and 2 at 2.86 Å) [1 more O at 3.17 Å]. Fe2 has 6 O (1 at 1.96, 4 at 2.11 and 1 at 2.51 Å) and 3 Fe (1 at 2.84 and 2 at 2.86 Å) [FeO₆ octahedron, uneven bonds, angles 75 to 110°]. Fe3 and Fe4 have 6 O at 1.94 to 2.26 Å [FeO₆ octahedron, uneven bonds, angles 81 to 101°]. O1 has 6 Fe (4 at 2.07 to 2.08, 1 at 2.51 and 1 at 2.87 Å). O2, O4 and O5 have 5 Fe at 2.00 to 2.26 Å. O3 has 4 Fe (1 at 1.94, 1 at 1.96 and 2 at 2.14 Å).", "Formation energy: −0.989 eV per atom, from ferromagnetic bcc Fe (space group Im-3m) and O₂ molecules.", "Magnetism: undecided, since the lowest states are too close to rank with confidence. One has a net moment of 4.2 μB per formula unit, and the results here are for another, which is antiferromagnetic, with no net moment. Spins are parallel out to 2.86 Å, and opposed in all of the Fe1–Fe3 pairs at 2.98 Å and in all of the Fe3–Fe4 pairs at 2.99 Å. The pairs that O bridges at over 140° are Fe–O–Fe at 4.14 Å (151 to 173°), all opposed. The moments within atomic spheres, whose radii are about 0.4 of each atom's shortest bond and so grow with it, are Fe4 ±3.46, Fe1 ±3.48, Fe3 ±3.40, Fe2 ±3.36, O3 ±0.09, O4 ±0.04, O5 ±0.16 μB.", "This is the lowest state found from 55 collinear starts. On the structure relaxed from parallel spins, rougher runs with fewer k-points give the states these energies in meV per Fe, by the share of Fe–Fe pairs that are opposed: none at 2.91 Å, all at 2.93 Å, none at 2.97 Å, half at 3.24 Å, all at 4.13 Å, all at 4.17 Å and 1/4 at 6.47 Å, −141; this order (half at 2.91 Å, none at 2.93 Å, all at 2.97 Å, all at 3.24 Å, half at 4.13 Å, all at 4.17 Å and half at 6.47 Å), −136; half at 2.91 Å, none at 2.93 Å, all at 2.97 Å, all at 3.24 Å, half at 4.13 Å, all at 4.17 Å and 1/4 at 6.47 Å, −136; half at 2.91 Å, none at 2.93 Å, all at 2.97 Å, none at 3.24 Å, half at 4.13 Å, all at 4.17 Å and half at 6.47 Å, −128; parallel, 0. With each relaxed and with the full k-points, this state lies 170 meV per Fe below parallel spins. The order that is lowest in the list ends 3.9 meV per Fe above this one. The list leaves out further states, from −124 up.", "Band gap (RPBE): none, so it is a metal. The density of states at the Fermi level, averaged over about 0.1 eV, is 0.33 per eV per atom."]}, "run_times": {"this_calculation": ["RPBE single point, 48 runs (18 atoms): from 15 s to 66 s (both of those: 120 k-points, spin-polarised, light settings) on 4 vCPUs, summing to 31 min.", "RPBE single point, 15 runs (spin-polarised): from 10 s (36 atoms, 60 k-points, light settings) to 70 s (36 atoms, 90 k-points, light settings) on 16 vCPUs, summing to 6.3 min.", "RPBE relaxation, 7 runs (spin-polarised): from 21 s (18 atoms, 216 k-points, 7 steps) to 2.7 min (36 atoms, 108 k-points, 7 steps) on 16 vCPUs, summing to 6.3 min.", "RPBE single point with band energies (18 atoms, 480 k-points, bands at 341 k-points, spin-polarised): 98 s on 16 vCPUs (Intel Xeon).", "Together these used 5.9 vCPU-hours."]}}